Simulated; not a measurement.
{"formula": "Sc3InN2", "space_group": "P6_3/mmc", "property": "band gap", "method": {"name": "HSE06, without phonons or spin–orbit coupling, but for the values that name the coupling", "program": "dft", "known_error": "In our tests HSE06 closed several narrow gaps, of up to 0.3 eV, and an optical one of 0.75 eV. A zero can also be false where the real crystal has a lower symmetry."}, "notes": ["The calculation keeps the crystal's symmetry, so it could miss a gap that needs orbitals or charges to order, or atoms to pair."], "values": {"band_gap_eV": 0.0, "band_gap_with_spin_orbit_eV": 0.0}, "structure": {"cell": {"a": 3.236, "c": 20.036}, "sites": [["Sc", "2a", 0, 0, 0], ["Sc", "4f", "1/3", "2/3", 0.1235], ["In", "2b", 0, 0, 0.25], ["N", "4f", "1/3", "2/3", 0.5667]], "relaxed_in": "r²SCAN", "starting_structure": "a calculated one from the Open Quantum Materials Database"}, "ground_state": {"method": "r²SCAN", "program": "dft", "energy_above_hull_meV_per_atom": 6, "band_gap_eV": 0.0, "magnetic_order": "none"}, "notes_on_the_results": {"notes": ["When HSE06 is made self-consistent with spin–orbit coupling, there is still no gap."]}, "run_times": {"this_property": ["HSE06 single point with band energies (12 atoms, 162 k-points, bands at 2 k-points): 1.8 min on 16 vCPUs (AMD EPYC).", "r²SCAN+SOC single point with band energies (12 atoms, 200 k-points, with a search for the band edges over many further k-points): 14 s on 16 vCPUs (AMD EPYC).", "HSE06+SOC single point with band energies (12 atoms, 162 k-points, bands at 2 k-points): 6.7 min on 32 vCPUs (AMD EPYC).", "Together these used 4.1 vCPU-hours."]}}